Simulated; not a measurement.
{"formula": "Cu2FeGeSe4", "space_group": "I-42m", "property": "effective masses", "method": {"name": "r²SCAN without spin–orbit coupling or phonons, as the bare bands' conductivity masses, averaged over each edge's carriers at 300 K", "program": "The DFT code and BoltzTraP2 26.3.1", "known_error": "We have no test on magnets, whose masses depend strongly on the functional."}, "notes": ["A carrier's mass is the harmonic mean over directions.", "The distance to the next band is the least at one k-point, among the states within 0.1 eV of the edge.", "The masses are averaged over magnetic domains.", "The moments are held in their order, which a real crystal may have lost at 300 K. Another order, even of nearly the same energy, can halve or double a heavy mass.", "The remaining notes are on the crystal's structure and ground state.", "r²SCAN can choose the wrong magnetic order, or give one to a crystal that really has none."], "caution": "Some of these results are doubtful; see the notes after them.", "values": {"electron_mass_mₑ": 1.4, "electron_masses_by_direction_mₑ": {"in the ab plane": 1.0, "along c": 8.1}, "electron_density_of_states_mass_mₑ": 3.5, "effective_density_of_conduction_states_at_300_K_per_cm3": 1.6e+20, "distance_to_the_next_conduction_band_of_its_spin_eV": 0.22, "hole_mass_mₑ": 1.2, "hole_masses_by_direction_mₑ": {"in the ab plane": 1.3, "along c": 1.1}, "hole_density_of_states_mass_mₑ": 1.4, "effective_density_of_valence_states_at_300_K_per_cm3": 4.2e+19, "distance_to_the_next_valence_band_of_its_spin_eV": 0.01}, "structure": {"cell": {"a": 5.61, "c": 11.011}, "sites": [["Cu", "4d", 0, 0.5, 0.25], ["Fe", "2a", 0, 0, 0], ["Ge", "2b", 0, 0, 0.5], ["Se", "8i", 0.2519, 0.2519, 0.1279]], "relaxed_in": "r²SCAN", "starting_structure": "a calculated one from the Materials Project"}, "ground_state": {"method": "r²SCAN", "program": "dft", "energy_above_hull_meV_per_atom": 13, "magnetic_order": "antiferromagnetic"}, "notes_on_the_results": {"notes": ["The gap of these bands, 0.54 eV, is well under HSE06's, 1.26, but HSE06 can overstate the gaps of such compounds, so either may be the nearer.", "The real crystal may be a metal, without these band edges.", "The magnetic cell is twice as large as the crystal's primitive cell. That folds the bands, so the next band can be the same one, brought from another wavevector.", "The remaining notes are on the crystal's structure and ground state.", "Without a U, the gap in r²SCAN of a compound with moments on an open d shell can be several times too narrow."]}, "run_times": {"this_property": ["r²SCAN single point with band energies, 7 runs (16 atoms, 300 k-points, spin-polarised): from 85 s (bands at 1 k-point) to 5.2 min (bands at 320 k-points) on 16 vCPUs, summing to 22 min.", "BoltzTraP2, band interpolation and Boltzmann transport (16 atoms, 12 bands, 582 irreducible k-points): 18 s on 4 vCPUs (Intel Xeon).", "Together these used 5.9 vCPU-hours."]}}